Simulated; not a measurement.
{"formula": "Ti4Ir2N", "space_group": "Fd-3m", "property": "electric field gradients and quadrupole couplings", "method": {"name": "r²SCAN", "program": "our DFT code", "known_error": "In our tests on 74 crystals, none a known magnet or with a U, 83 quadrupole couplings lay typically 10% from the measured ones, but small ones can be far off, and in four salts with nearly degenerate d orbitals Fe's Mössbauer splittings were mostly 1.6 to 3 times too large."}, "notes": ["The gradients are for atoms at rest. Vzz is the tensor's principal value of largest size. A coupling is the size of eQVzz/h, for the isotope's tabulated quadrupole moment Q (Stone, IAEA, INDC(NDS)-0833, 2021). A site's number counts its element's sites in the structure's order. The gradients are calculated with harder PAW data than usual, which can change the gradients at elements other than Ir by about a tenth.", "Spin–orbit coupling is left out, which can move the gradients at and beside Ir. In our tests it moved some heavy elements' by next to nothing, and Bi's in Bi₂Se₃ by over half.", "The gradient at Ir is less sure than the known error says. In our repeats of gradients over 0.3 × 10²¹ V/m² that passed our other checks, our DFT code's and VASP's sizes differed by over a quarter at 17 of 48 sites of Ni and 12 of 44 of Ir, against 4% of all others.", "The gradients are those of the magnetic state, whose order, uneven filling of the orbitals or slight distortion can give a site a gradient or an asymmetry that the structure's symmetry forbids. Where it makes a site's atoms differ, the largest is given. An NQR line leaves out the hyperfine field of that order, which would split it."], "caution": "Some of these results are doubtful; see the notes after them.", "structure": {"origin_choice": 2, "cell": {"a": 11.602}, "sites": [["Ti", "16c", 0, 0, 0], ["Ti", "48f", 0.4431, 0.125, 0.125], ["Ir", "32e", 0.2132, 0.2132, 0.2132], ["N", "16d", 0.5, 0.5, 0.5]], "relaxed_in": "r²SCAN", "starting_structure": "a guess, made by putting other elements into another crystal's structure, and relaxing or resizing it with learned potentials"}, "values": {"sites": {"Ti1": {"Vzz_1e21_V_per_m2": -4.71, "asymmetry": 0.0, "isotope": "49Ti", "quadrupole_coupling_size_MHz": 28.1, "highest_NQR_line_MHz": 6.03}, "Ti2": {"Vzz_1e21_V_per_m2": 3.29, "asymmetry": 0.69, "isotope": "49Ti", "quadrupole_coupling_size_MHz": 19.7, "highest_NQR_line_MHz": 4.0}, "N": {"Vzz_1e21_V_per_m2": 0.45, "asymmetry": 0.0, "isotope": "14N", "quadrupole_coupling_size_MHz": 0.22, "highest_NQR_line_MHz": 0.165}}}, "ground_state": {"method": "r²SCAN", "program": "our DFT code", "energy_above_hull_meV_per_atom": 23, "magnetic_order": "ferromagnetic", "kind_of_order_is_decided_in_this_method": false}, "notes_on_the_results": {"notes": ["At Ir, a coarser mesh of k-points changes the gradient by 15%.", "Among the atoms of Ir, Vzz lies along 4 different directions.", "By Löwdin's projections, Ir's d orbitals hold 7.98 electrons, and dxy + dx²−y² − (dxz + dyz)/2 − dz² is +0.09, with z along the axis of Vzz. These counts move charge from anions to cations, so they compare only between sites with like neighbours, and to about 0.03 electron. A positive imbalance makes Vzz more positive, but uneven p orbitals, which aren't counted, often outweigh it.", "At Ti1, Ti2 and N, a coarser mesh of k-points may change the gradient by up to a quarter, or by 0.04 × 10²¹ V/m² where it is small.", "The remaining notes are on the crystal's structure and ground state.", "The magnetic order is undecided, since the lowest states are too close to rank with confidence. DFT often gives a metal weak moments that the real one lacks, so this one's may not be real."]}, "run_times": {"this_property": ["Our DFT code, r²SCAN single point with electric field gradients, 2 runs (28 atoms, spin-polarised, 800 eV cutoff): 68 s (5×5×5 k-mesh) and 3.7 min (7×7×7 k-mesh) on 16 vCPUs (Intel Xeon).", "Our DFT code, r²SCAN single point (28 atoms, 6×6×6 k-mesh, spin-polarised): 64 s on 16 vCPUs (Intel Xeon).", "Together these used 94 vCPU-minutes."]}}